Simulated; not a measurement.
{"formula": "Mg2Pt9Sb", "space_group": "P4/mmm", "property": "optical response and colour of a metal", "method": {"name": "r²SCAN", "program": "dft", "known_error": "In our tests on 21 metals, its reflectance near 633 nm missed the measured one by 4 percentage points in the median, but by 19 to 28 in copper, TiN and AuAl₂, and in an earlier test by 38 in VN."}, "notes": ["The spectrum is that of independent particles, without local fields or spin–orbit coupling. The free electrons' damping isn't calculated, but taken as 0.1 eV. The transitions between bands are smeared by 0.1 eV, and their lifetimes, which would smooth peaks and dips, are left out.", "A reflectance is a flat surface's at normal incidence, and the colour is that of its mirror reflection in daylight. They and ε are means over polarisations. The film is free-standing and has that mean ε, and the sunlight is AM1.5G. The sphere is far smaller than the wavelength, and a value for a range is a mean over photon energy.", "The lowest plasmon is taken as the first energy at which ε₁ rises through zero with an ε₂ under 2, or under 5 if that zero is sharp. The strongest peak of energy loss can lie far higher. Over 8 eV ε₁ often grazes zero, so the plasmon can be many eV wide, and another zero could have counted. Its energy hasn't been tested against measurement."], "structure": {"cell": {"a": 3.951, "c": 11.998}, "sites": [["Mg", "2g", 0, 0, 0.3396], ["Pt", "1c", 0.5, 0.5, 0], ["Pt", "2e", 0, 0.5, 0.5], ["Pt", "2h", 0.5, 0.5, 0.3373], ["Pt", "4i", 0, 0.5, 0.1749], ["Sb", "1a", 0, 0, 0]], "relaxed_in": "r²SCAN", "starting_structure": "a calculated one from the Alexandria database"}, "values": {"unscreened_plasma_energy_of_free_electrons_eV": 3.85, "least_unscreened_plasma_energy_over_polarisations_eV": 2.89, "polarisation_of_plasmon_and_onset": "across c", "lowest_plasmon_eV": 19.28, "interband_onset_eV": null, "reflectance_percent": {"450 nm": 60, "550 nm": 64, "633 nm": 64, "650 nm": 62}, "permittivity_at_633_nm": {"ε1": 0.44, "ε2": 39}, "interband_ε2": {"0.5 eV": 57, "0.75 eV": 29, "1 eV": 34, "1.25 eV": 34, "1.5 eV": 39, "2 eV": 38, "3 eV": 17, "5 eV": 6.6}, "colour_CIELAB": {"L*": 84, "a*": -1, "b*": 3, "C*": 3}, "sunlight_absorbed_by_an_opaque_piece_percent": 38, "daylight_through_a_10_nm_film_percent": 13, "width_of_hyperbolic_range_eV": 0.0, "absorption_of_a_small_sphere_in_water_um2_per_um3": {"400 to 700 nm": 11, "700 to 1350 nm": 3.4}, "mean_interband_ε2_from_800_to_2500_nm": 35}, "ground_state": {"method": "r²SCAN", "program": "dft", "energy_above_hull_meV_per_atom": 24, "magnetic_order": "none"}, "notes_on_the_results": {"notes": ["The free electrons' plasma energy is 3.85 eV (4.2 across c and 2.9 along c). The plasmon is given for light polarised across c, where the crystal conducts best. That polarisation's ε₁ first rises through zero at 0.83 eV, but with an ε₂ of 31 that is too damped to count as a plasmon. The lowest zero that is sharp, or has little loss, is the plasmon at 19.28 eV.", "Up to 8 eV, the mean ε₂ of the transitions between bands has a local peak of 39 at 1.6 eV. For light polarised across c, the ε₂ of the transitions between bands is already over 1 at 0.3 eV, the lowest energy that is looked at, so no onset is given. A clear window, in which it stays under 1 just above the plasmon, is looked for only where the plasmon lies under 5 eV.", "At 633 nm, by axis, ε is 1.5 + 39i across c and −1.6 + 39i along c.", "The absorption of a small sphere of it in water has no strong, clear peak between 0.5 and 5 eV, but rises to 78 μm² per μm³ by 5 eV. The sphere's plasmon needs ε₁ near −3.5 and a small ε₂.", "From 6.33 eV to 6.64 eV, ε₁ is negative for one polarisation and positive for another, and that is the widest of several such stretches. But to count as hyperbolic it has to be larger in size than ε₂ in both, and no such range is 0.05 eV wide. Within that stretch it comes nearest at 6.40 eV, where ε is −0.15 + 5.5i across c and 0.15 + 5.9i along c."]}, "run_times": {"this_property": ["r²SCAN single point with independent-particle optics (12 atoms, 324 k-points, 162-point k-mesh for the optics, 202 bands, k·p interpolation between the k-points): 3.0 min on 4 vCPUs (AMD EPYC)."]}}